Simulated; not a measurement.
{"formula": "ZnTa2O6", "space_group": "Imm2", "property": "second-order optical susceptibility", "method": {"name": "r²SCAN perturbation theory to third order, for the electrons at low frequency with the ions held", "program": "The DFT code, with our own scripts for the figures over directions", "known_error": "In our tests on 17 crystals with gaps over 1.5 eV in r²SCAN, a main entry was typically 15% from the one measured with infrared light and at worst 3 times it, in NaNO₂, and small entries were far rougher."}, "notes": ["The response has local fields but no excitons, and keeps r²SCAN's own gap, which is about 3.5 eV on its k-mesh, though a mesh can miss the band edges.", "d is half of χ⁽²⁾, in Voigt's notation with x, y and z along a, b and c. Symmetry, and Kleinman's at low frequency, gives the entries that aren't listed, and all change sign in the inverted crystal.", "A powder's d is Kurtz and Perry's root mean square over orientations, which ignores phase matching. The largest d is a size, without its sign.", "Miller's ratio is the powder's d over the cube of the mean linear susceptibility.", "r²SCAN can make the gap of an oxide of Zn far too narrow and the electrons' response too large, as in our tests it made ZnO's d₃₃ three times what Zu et al. (arXiv:2304.14532) measured.", "The values leave out spin–orbit coupling.", "The remaining notes are on the crystal's structure and ground state.", "In a wide-gap oxide of Ti, V, Nb, Ta, Mo or W, the gap in r²SCAN is typically 0 to 15% below the measured edge of absorption, by our tests."], "values": {"powder_d_pm_per_V": 5.62, "largest_d_with_pump_and_harmonic_polarised_alike_pm_per_V": 13.5, "light_polarised_for_that_d": "along c", "d_pm_per_V": {"d33": -13.5, "d32": 3.47, "d31": 2.19}, "refractive_indices_for_light_polarised": {"along a": 2.316, "along b": 2.284, "along c": 2.173}, "miller_ratio_pm_per_V": 0.081}, "structure": {"cell": {"a": 5.625, "b": 7.483, "c": 5.152}, "sites": [["Zn", "2a", 0, 0, 0], ["Ta", "4d", 0, 0.2562, 0.468], ["O", "2a", 0, 0, 0.6196], ["O", "2b", 0, 0.5, 0.352], ["O", "8e", 0.2277, 0.1842, 0.1815]], "relaxed_in": "r²SCAN", "starting_structure": "a calculated one from the Alexandria database"}, "ground_state": {"method": "r²SCAN", "program": "dft", "energy_above_hull_meV_per_atom": 47, "magnetic_order": "none"}, "notes_on_the_results": {"notes": ["The remaining notes are on the crystal's structure and ground state.", "The crystal lies 47 meV per atom above another structure of this formula, a measured one (COD 2002311) in space group Pbcn."]}, "run_times": {"this_property": ["r²SCAN DFPT Raman tensors and χ⁽²⁾ with their ground state (9 atoms, 3×3×3 k-mesh, 6×6×6 k-mesh for the density and further k-points of its own for the field's response): 80 s on 16 vCPUs (Intel Xeon)."]}}